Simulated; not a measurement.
{"formula": "HoBi2O4Cl", "space_group": "P4/mmm", "property": "lattice thermal conductivity", "of": {"temperature_K": 600}, "method": {"name": "the phonons' Boltzmann equation with three-phonon, four-phonon and isotope scattering, and wave-like tunnelling between branches, on forces from r²SCAN", "program": "Our DFT code, phono3py 4.13 and FourPhonon 1.3, with our own scripts for the force constants", "known_error": "In our test of r²SCAN near 300 K on 7 crystals with such strongly damped phonons, it was typically a factor of 1.4 from the measured value, and mostly too low."}, "notes": ["The conductivity is a mean over directions, for the perfect lattice as it is at 0 K, whether or not that survives to this temperature.", "The force constants were fitted to the forces in 90 randomly displaced supercells, with Born charges found by perturbation theory in our DFT code with r²SCAN.", "The strongest bonds set the cubic forces' share, which says little of a loosely held atom.", "The carriers' medians are weighted by the heat that each mode carries, and that of the free path needn't be the product of the other two. These medians follow whichever modes still carry the heat, so more scattering can raise them.", "The carriers' speed along a direction is only its part that way, and the figures that name no direction are of the mean.", "Branches are counted from the lowest at each wavevector.", "The phonons' mesh has 1,575 wavevectors, and a listed mode's share of the heat is that of all its equivalent wavevectors together. The modes nearest Γ also stand for the longer waves that the mesh misses, so their shares, and those of the lowest frequencies, depend on the mesh.", "Tunnelling between branches is in the conductivity, and is left out of the shares of the heat and of the medians.", "The grains' walls are taken to scatter every phonon. The values by axis within one grain have the bulk crystal's tunnelling.", "The 4f levels of Ho, which scatter phonons and hold heat in a real crystal, are left out.", "Wavevectors q are in the reciprocal axes of the conventional cell.", "The vibrations are calculated without spin–orbit coupling, which can shift them with such heavy atoms.", "Our tests of these vibrations against measurement had no crystal with a partly filled 4f shell in the core.", "The remaining notes are on the crystal's structure and ground state.", "Ho is calculated as trivalent, with its 4f electrons held in the core, so their moment and levels are left out. Its PAW file is pslibrary's, regenerated with an added f projector that was set by agreement with VASP.", "The gap in r²SCAN is typically 20 to 30% too narrow, by our tests.", "With spin–orbit coupling a gap in r²SCAN is usually too narrow, so it needn't be nearer the real one than the gap without.", "The ground state's values with spin–orbit coupling are our DFT code's without it, plus the changes that VASP finds in r²SCAN, since our DFT code can't add it with our PAW files that hold 4f electrons in the core."], "caution": "Some of these results are doubtful; see the notes after them.", "structure": {"cell": {"a": 3.848, "c": 8.965}, "sites": [["Ho", "1a", 0, 0, 0], ["Bi", "2h", 0.5, 0.5, 0.2766], ["O", "4i", 0, 0.5, 0.1523], ["Cl", "1b", 0, 0, 0.5]], "relaxed_in": "r²SCAN", "starting_structure": "a measured one from the Crystallography Open Database"}, "values": {"conductivity_W_per_m_K": 3.2, "conductivity_by_axis_W_per_m_K": {"a": 4.5, "b": 4.5, "c": 0.68}, "isotopically_pure_conductivity_W_per_m_K": 3.2, "conductivity_in_100_nm_grains_W_per_m_K": 2.8, "conductivity_by_axis_within_one_100_nm_grain_W_per_m_K": {"a": 3.9, "b": 3.9, "c": 0.59}, "frequency_below_which_heat_is_carried_in_100_nm_grains_cm-1": {"50%": 71, "90%": 345}, "percent_of_heat_by_the_lowest_three_branches_in_100_nm_grains": 60, "lattice_thermal_diffusivity_mm2_per_s": 1.4, "isochoric_heat_capacity_MJ_per_m3_K": 2.39, "heat_carriers": {"median_free_path_nm": 12, "median_speed_km_per_s": 2.2, "median_lifetime_ps": 5.6, "percent_of_heat_capacity_that_carries_half_the_heat": 2.8}, "heat_carriers_along_the_best_direction": {"median_speed_km_per_s": 2.1, "median_lifetime_ps": 5.3, "percent_of_heat_capacity_that_carries_half_the_heat": 1.8}, "heat_carriers_along_the_worst_direction": {"median_speed_km_per_s": 1.2, "median_lifetime_ps": 11, "percent_of_heat_capacity_that_carries_half_the_heat": 0.32}, "frequency_below_which_heat_is_carried_cm-1": {"50%": 61, "90%": 334}, "percent_of_heat_by_frequency_cm-1": {"0 to 50": 38, "50 to 100": 37, "100 to 150": 6, "150 to 200": 1, "200 to 250": 0, "250 to 300": 3, "300 to 350": 6, "350 to 400": 4, "over 400": 4}, "percent_of_heat_by_branch": {"1": 19, "2": 26, "3": 21, "4": 6, "5": 4, "6": 1, "7 to 24": 23}, "modes_that_carry_the_most_heat": [{"branch": 2, "at": "q = (1/15, 0, 0)", "equivalent_wavevectors": 4, "frequency_cm-1": 19, "speed_km_per_s": 3.1, "lifetime_ps": 61, "percent_of_heat": 3.1}, {"branch": 3, "at": "q = (1/15, 0, 0)", "equivalent_wavevectors": 4, "frequency_cm-1": 27, "speed_km_per_s": 4.5, "lifetime_ps": 20, "percent_of_heat": 2.2}, {"branch": 3, "at": "q = (1/15, 1/15, 1/7)", "equivalent_wavevectors": 8, "frequency_cm-1": 42, "speed_km_per_s": 4.5, "lifetime_ps": 11, "percent_of_heat": 1.7}, {"branch": 3, "at": "q = (1/15, 0, 1/7)", "equivalent_wavevectors": 8, "frequency_cm-1": 29, "speed_km_per_s": 4.0, "lifetime_ps": 12, "percent_of_heat": 1.6}, {"branch": 2, "at": "q = (2/15, 1/15, 1/7)", "equivalent_wavevectors": 16, "frequency_cm-1": 33, "speed_km_per_s": 2.7, "lifetime_ps": 15, "percent_of_heat": 1.5}, {"branch": 3, "at": "q = (1/15, 1/15, 0)", "equivalent_wavevectors": 4, "frequency_cm-1": 42, "speed_km_per_s": 4.8, "lifetime_ps": 13, "percent_of_heat": 1.3}, {"branch": 3, "at": "q = (2/15, 1/15, 1/7)", "equivalent_wavevectors": 16, "frequency_cm-1": 61, "speed_km_per_s": 3.8, "lifetime_ps": 6.8, "percent_of_heat": 1.3}, {"branch": 2, "at": "q = (2/15, 1/15, 0)", "equivalent_wavevectors": 8, "frequency_cm-1": 32, "speed_km_per_s": 2.9, "lifetime_ps": 20, "percent_of_heat": 1.1}], "heat_capacity_weighted_anharmonic_linewidth_percent_of_frequency": 6.4, "cubic_forces_at_classical_thermal_displacements_percent_of_harmonic": 21, "four_phonon_percent_of_heat_carrying_phonons_scattering": 13, "tunnelling_percent_of_conductivity": 10}, "ground_state": {"method": "r²SCAN", "program": "our DFT code", "energy_above_hull_meV_per_atom": 0, "magnetic_order_without_4f_moments": "none"}, "notes_on_the_results": {"notes": ["The conductivity would be 18% higher without four-phonon scattering, and 1% higher in the relaxation-time approximation.", "Our own correction for the longest sound waves, which phono3py's mesh samples poorly, gives 5% of the conductivity.", "Tunnelling isn't calculated again for the mean values without four-phonon scattering, with one isotope of each element and in grains, but is held at 0.33 W/(m K).", "By the fitted force constants, the lowest optical mode at Γ is 58 cm⁻¹, moving the atoms mostly perpendicular to c, with 96% of its kinetic energy on Bi; and the lowest mode of the waves that double the cell, at Z, is 21 cm⁻¹, moving the atoms mostly perpendicular to c, with 68% of its kinetic energy on Bi and 24% on Ho. Under 40 cm⁻¹ the fit can be off by tens of cm⁻¹, and can hide a weak instability.", "At 600 K its phonons are strongly damped. Heat then also shifts their frequencies, which is left out, and can change the value by a third or more.", "A separate calculation of its harmonic spectrum, by frozen waves, found no imaginary mode at its own wavevectors.", "The remaining notes are on the crystal's structure and ground state.", "The ground state's band edges weren't searched for again with spin–orbit coupling, so its gap with that may be too wide."]}, "run_times": {"this_property": ["Drawing of randomly displaced supercells: 2 s on 4 vCPUs (AMD EPYC).", "Our DFT code, r²SCAN single point, 80 runs: from 13 s (24 atoms, 12 k-points) to 38 s (40 atoms, 10 k-points) on 4 vCPUs (AMD EPYC), summing to 33 min.", "Our DFT code, r²SCAN single point, 14 runs: from 11 s (40 atoms, 12 k-points) to 30 s (40 atoms, 3×3×3 k-mesh) on 16 vCPUs, summing to 4.0 min.", "Our DFT code, r²SCAN DFPT permittivity and Born charges with their ground state (8 atoms, 100 k-points, 400-point k-mesh for the field's response in a reduced basis, 1,176-point k-mesh for the sum of the electric susceptibility): 1.9 min on 4 vCPUs (AMD EPYC).", "phono3py and FourPhonon, phonon Boltzmann transport with three-phonon scattering and randomly sampled four-phonon processes, after a fit of force constants to given forces (8 atoms, 1,575 three-phonon q-points): 3.4 min on 16 vCPUs (Intel Xeon).", "Together these used 4.3 vCPU-hours."]}}